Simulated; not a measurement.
{"step": "H2O* → OH* + H*", "covered_by": "(CH3)3CN*, 5 in the cell, or 3.0 a nm²", "face": "Mo(321)", "about": "Part of a network of reactions for the thermal atomic layer deposition of Mo on itself. The slab was cut from the crystal at rev-vdW-DF2's lattice (a = 3.149 Å), and is 8.2 Å thick, with its lowest 45% of atoms held. It has narrow (110) terraces, between close-packed steps. In rev-vdW-DF2's tests of this slab with Cl, CO and an adatom, a finer k-mesh than the energies' moved an energy of adsorption by up to 0.02 eV (0.9%), a wider cell (where the site was the same) by 0.010 eV (0.5%), and more held layers by 0.007 eV (0.4%), where the percentages are of those energies' mean size.", "method": "Plane-wave PAW DFT in our DFT code. rev-vdW-DF2 made the structures and vibrations, from starts that learned potentials proposed, and r²SCAN+rVV10, optB88-vdW and RPBE are single points on those structures. optB88-vdW is close kin to rev-vdW-DF2, so their agreement shows little. RPBE has no dispersion, so it binds large fragments too weakly, to the slab and to each other. A star marks what is adsorbed. Energies are electronic, with no zero-point energy unless they say so. PET-MAD ran with D3 dispersion. The slab is Mo99, with its lowest 45 atoms held, in a cell of 1.67 nm² by 27.5 Å, with a dipole correction. Its k-mesh is 2×2 shifted for structures and 2×2 shifted for energies, which are extrapolated from a Gaussian smearing of 0.2 eV. Each energy had a search for lower electronic states. rev-vdW-DF2's also tested for a magnet, and the other methods have spin only where it found one. In a bond or a structure the slab's atoms are marked (s) and the layer's (l), and z is from the slab's highest atom under the layer alone. Atoms count as bonded within 1.22 times the sum of their covalent radii plus 0.1 Å, and hollows of different stacking aren't told apart. Wavenumbers are with the slab held still, so by the reduced mass the stretch of a bond to one of its atoms is too low, by up to about half where that atom is much the lighter. The layer is held still too, so the stretch of a heavy atom's bond to one of its light atoms can be several times too low. The layer's copies are spectators, and whatever the equation names is added to them. Every structure has that same count, which stay whole on the slab but are arranged anew, and its energy is taken against the layer alone, as its own search arranged it, which needn't be the lowest way. What is added can squeeze the spectators into the rest of a small cell, which can cost more than on a wide face at this coverage. Only a metal atom that is added, bare or in a complex, may bond to spectators, and not if one of its ligands is their like. Any other bond to one counts as another species, and so as another step. Whether such a layer would form, or last at a process's temperature, isn't tested here. Each reactant and product is at its lowest found, in a cell of its own with the whole layer.", "the_layer_alone_in_rev-vdW-DF2": {"copies_by_their_bonds": {"N to 3 Mo": 4, "N to 2 Mo": 1}}, "search": "The learned potential PET-MAD began 18 scans and 40 guesses with the bonds half made, tried tops in 64 further arrangements of the spectators, and refined the lowest. DFT tried 3 of its lowest paths, and a lower one may exist. Moves between sites, of the spectators too, are taken to be faster than the step.", "known_errors": ["Against 15 barriers of small molecules on Ru, Rh, Ir and NiAl, derived from measurements (three are those of functionals that match molecular beams, one of them RPBE), the mean absolute error was 0.41 eV (46% of the mean size) in rev-vdW-DF2, 0.50 (55%) in r²SCAN+rVV10, 0.35 (39%) in optB88-vdW and 0.16 (18%) in RPBE. On average rev-vdW-DF2 put the 7 from the gas 0.56 eV (77%) too low, the 5 splittings on the surface 0.29 eV (31%) too low and the 3 recombinations 0.28 eV (22%) too high. In rev-vdW-DF2, 29 differences between them of over 0.2 eV (0.87 on average) were 58% off, and 86% had the right sign. So rev-vdW-DF2 missed our pass mark (0.2 eV and 25%, with differences under 50% off and 85% right in sign). RPBE met it. Trends between faces are barely tested. No measured case had a halogen, a precursor or a large ligand, or was on Mo or a silicide.", "That check is of clean faces. Among spectators only two values were checked, water's binding among O on Ru and CO's barrier to burning among O on Rh (with 0.44 of a layer, against the measured 0.5), and the mean absolute error was 0.18 eV (20% of the mean size) in rev-vdW-DF2, 0.33 (37%) in r²SCAN+rVV10, 0.18 (21%) in optB88-vdW and 0.27 (30%) in RPBE. These are too few for a pass.", "A lower arrangement may exist. A fragment that is no step's reactant has seldom had such a start.", "Of 161 random states and tops on covered faces, a search twice as long from another seed found one lower by over 0.1 eV for 29 (18%), by 1.12 eV at most, and only a higher one for 25. It found one for 1 of the 2 that had none.", "In 14 random cases with no spin in the narrower cells, VASP's r²SCAN+rVV10 gave the saddles' heights over their two ends within 0.008 eV of this program's on average (1.0% of their mean size), and 0.04 eV at worst."], "outcome": "The top is a saddle that was converged on DFT's forces, with a negative curvature along its mode. DFT relaxations from its two sides gave the structures before and after it. Those could stop at 0.05 eV/Å, so either may be a shelf and no true minimum.", "top_above_the_reactants_eV": {"covered": {"rev-vdW-DF2": 0.37, "r²SCAN+rVV10": 0.35, "optB88-vdW": 0.42, "RPBE": 0.77, "range": "0.42 eV, 88% of their mean size (0.07 eV without RPBE)"}, "clean": {"rev-vdW-DF2": 0.36, "r²SCAN+rVV10": 0.39, "optB88-vdW": 0.38, "RPBE": 0.54}}, "top_above_the_free_molecule_eV": {"covered": {"rev-vdW-DF2": -0.39, "r²SCAN+rVV10": -0.54, "optB88-vdW": -0.38, "RPBE": 0.58, "range": "1.12 eV, 237% of their mean size (0.16 eV without RPBE)", "signs": "differ, but only by RPBE's"}, "clean": {"rev-vdW-DF2": -0.49, "r²SCAN+rVV10": -0.58, "optB88-vdW": -0.47, "RPBE": 0.07}}, "top_above_the_products_eV": {"covered": {"rev-vdW-DF2": 2.11, "r²SCAN+rVV10": 2.28, "optB88-vdW": 2.18, "RPBE": 2.42, "range": "0.31 eV, 14% of their mean size (0.17 eV without RPBE)"}, "clean": {"rev-vdW-DF2": 2.08, "r²SCAN+rVV10": 2.3, "optB88-vdW": 2.15, "RPBE": 2.2}}, "reaction_energy_eV": {"covered": {"rev-vdW-DF2": -1.73, "r²SCAN+rVV10": -1.93, "optB88-vdW": -1.76, "RPBE": -1.66, "range": "0.27 eV, 15% of their mean size (0.20 eV without RPBE)", "signs": "agree"}, "clean": {"rev-vdW-DF2": -1.72, "r²SCAN+rVV10": -1.91, "optB88-vdW": -1.76, "RPBE": -1.67}}, "rise_of_the_top_from_the_clean_face_eV": {"rev-vdW-DF2": 0.1, "r²SCAN+rVV10": 0.05, "optB88-vdW": 0.09, "RPBE": 0.51, "range": "0.46 eV, 245% of their mean size (0.05 eV without RPBE)", "signs": "agree"}, "rates": {"about": "By transition-state theory, at kT/h over the highest in free energy of the top and the two sides, with no tunnelling, diffusion or count of equivalent paths. Where two fragments meet, a constant is per site, and is to be multiplied by both coverages. The adsorbate's atoms vibrate harmonically on a rigid slab, with imaginary modes and those under 50 cm⁻¹ raised to that, which understates the entropy of what is loosely bound. They leave out the layer's own vibrations and the entropy of its arrangements.", "°C": [200, 300, 400], "forward": {"rev-vdW-DF2_zero_point_change_to_the_top_eV": -0.19, "rev-vdW-DF2_prefactor_over_the_top_at_300_°C_per_s": "3.0e+12", "log10_rate_constant_per_s": {"rev-vdW-DF2": [10.5, 10.9, 11.2], "r²SCAN+rVV10": [10.8, 11.1, 11.3], "optB88-vdW": [10.0, 10.5, 10.8], "RPBE": [6.3, 7.4, 8.2], "range": [4.5, 3.7, 3.1], "range_without_RPBE": [0.8, 0.6, 0.5]}}, "backward": {"rev-vdW-DF2_zero_point_change_to_the_top_eV": -0.11, "rev-vdW-DF2_prefactor_over_the_top_at_300_°C_per_s": "1.9e+13", "log10_rate_constant_per_s": {"rev-vdW-DF2": [-8.1, -4.3, -1.6], "r²SCAN+rVV10": [-10.0, -5.9, -3.0], "optB88-vdW": [-8.9, -5.0, -2.2], "RPBE": [-11.5, -7.1, -4.0], "range": [3.4, 2.8, 2.4], "range_without_RPBE": [1.9, 1.6, 1.4]}}, "from_the_gas": {"about": "Of an ideal gas that is trapped at every collision, and then either leaves or takes this step, on 15 sites a nm². It assumes a free way to where the path begins, which may be a ready hole in the layer, so the real chance may be orders of magnitude lower.", "collisions_per_site_and_s_at_10_Pa": [19000.0, 17000.0, 16000.0], "log10_chance_per_collision_if_the_way_in_is_free": {"rev-vdW-DF2": [0.0, 0.0, 0.0], "r²SCAN+rVV10": [0.0, 0.0, 0.0], "optB88-vdW": [0.0, 0.0, -0.1], "RPBE": [-7.9, -6.9, -6.3], "range": [7.9, 6.9, 6.3], "range_without_RPBE": [0.0, 0.0, 0.1]}}}, "in_rev-vdW-DF2": {"apart": {"H2O*": "O to 1 Mo", "H*": "H to 2 Mo", "OH*": "O to 2 Mo"}, "along_the_path": {"before": {"eV_against_the_top_on_the_structures_mesh": -0.2, "parting_O1–H2_Å": 1.01, "bonded": "O to 2 Mo"}, "top": {"eV_against_the_top_on_the_structures_mesh": 0.0, "parting_O1–H2_Å": 1.25, "bonded": "O to 2 Mo"}, "after": {"eV_against_the_top_on_the_structures_mesh": -1.85, "parting_O1–H2_Å": 3.03, "bonded": "O to 2 Mo; H to 3 Mo"}}, "at_the_top": {"bonds_to_the_slab_Å": {"O1–Mo(s)": [2.21, 2.32]}, "own_bonds_Å": {"O1–H2": 1.25, "O1–H3": 0.98}, "bader_charge_e": -0.4, "bader_charges_e": {"O1": -1.16, "H2": 0.21, "H3": 0.56}, "work_function_eV": {"the_layer_alone": 3.45, "with_it": 3.3}, "wavenumbers_cm-1": "1381i 171 210 382 464 566 652 1119 3508", "to_the_nearest_spectators_Å": ["H3–H(l) 2.09", "H2–H(l) 2.41", "O1–H(l) 3.34"], "structure_Å": "O1 0.00 0.00 1.24; H2 -0.68 0.78 0.53; H3 -0.08 0.09 2.21; Mo(s) -0.68 -1.86 0.02; Mo(s) 1.71 -0.40 -0.10; H(l) -1.57 -0.64 3.49; H(l) -0.90 2.40 2.29; H(l) 2.60 -1.92 2.08"}}, "notes": ["Some of the clean face's values are from a cell of another width."], "doubts": ["The barrier to getting through the layer from the gas has no estimate here, and may be what limits this step."], "run_times": ["a search for a fragment's layers with the learned potential PET-MAD (225 atoms): 6,111 s on 16 vCPUs (AMD EPYC).", "anneals by molecular dynamics, and relaxations with a learned potential, and not DFT (169 atoms): 160 s on one shared H100.", "relaxations with a learned potential, and not DFT (169 atoms): 2 s on one shared H100.", "rev-vdW-DF2 relaxation of a slab in our DFT code, 5 runs (169 atoms): 235 to 394 s each on 16 vCPUs (AMD EPYC, Intel Xeon).", "rev-vdW-DF2 single point on a slab in our DFT code, with a search for lower electronic states, 3 runs (169 to 172 atoms): 89 to 1,796 s each on 16 vCPUs (AMD EPYC, Intel Xeon).", "a search for a fragment's poses with the learned potential PET-MAD (102 atoms): 138 s on 16 vCPUs (AMD EPYC).", "a search for a step's saddles with the learned potential PET-MAD, 2 runs (102 to 172 atoms): 1,411 to 3,660 s each on 16 vCPUs (AMD EPYC, Intel Xeon).", "a search for a fragment's poses among spectators with the learned potential PET-MAD (172 atoms): 784 s on 16 vCPUs (Intel Xeon).", "rev-vdW-DF2 search for a saddle and its ends in our DFT code, with the learned potential PET-MAD choosing the steps (172 atoms): 2,045 s on 16 vCPUs (AMD EPYC).", "r²SCAN+rVV10 single point on a slab in our DFT code, with a search for lower electronic states, 2 runs (169 to 172 atoms): 303 to 481 s each on 16 vCPUs (AMD EPYC, Intel Xeon).", "optB88-vdW single point on a slab in our DFT code, with a search for lower electronic states, 2 runs (169 to 172 atoms): 103 to 117 s each on 16 vCPUs (AMD EPYC, Intel Xeon).", "RPBE single point on a slab in our DFT code, with a search for lower electronic states, 2 runs (169 to 172 atoms): 62 to 87 s each on 16 vCPUs (AMD EPYC, Intel Xeon).", "rev-vdW-DF2 force constants of an adsorbate by finite differences in our DFT code (172 atoms): 925 s on 16 vCPUs (AMD EPYC)."]}